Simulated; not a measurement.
{"formula": "LaPtGa2Al", "space_group": "Imm2", "property": "orbital make-up of the electronic states", "method": {"name": "r²SCAN, with Löwdin's projections of the states", "program": "our DFT code", "known_error": "In our tests on 61 crystals, our DFT code and VASP agreed within 0.05 eV on a centre and 1 point on a share nine times in ten, but another choice of orbitals often changes a share by 10 to 60% of itself, and typically moves a centre by 0.1 eV, or by 0.3 for an early metal's d and 0.7 for a metal's p."}, "notes": ["Our DFT code projects the states on free atoms' orbitals, made orthogonal by Löwdin's method, and our own script averages over energy, so counts and shares are approximate.", "A shell's centre is the mean energy of the middle 80% of its filled states, over all its element's atoms, and its marks are the means around their 10% and 90% points. Its count includes its share of the bonds, so a formally empty shell has one too.", "Energies are from the Fermi level, and states are counted down to −12 eV, or −17 for La 5d, Ga 4s, Ga 4p and Al 3p. A shell may have gaps between its marks, so its centre is a mean and needn't be a level. Weight in a distant band can pull a mark far out, and the centre too.", "Densities of states are of both spins, and are converged to about 5%, except beside narrow peaks and in dips. Those at the Fermi level are averaged over about 0.1 eV, so beside a steep edge they take in its tail.", "The rest of the states lies in shells that aren't named, such as most elements' outer s, or in no orbital, as between the atoms. Most metals' empty p shells aren't projected on, so their neighbours' counts and shares take in part of that weight.", "The d shell of La is wide enough to take in part of the neighbours' states, so its weight in the filled states and at the Fermi level can be too high.", "The f shell of La is empty in the free atom, so its count is mixed in from other states, and its weight in the filled states and at the Fermi level depends much on the projection.", "These states are calculated without spin–orbit coupling, which would split Pt 5d."], "structure": {"cell": {"a": 4.287, "b": 4.359, "c": 10.728}, "sites": [["La", "2a", 0, 0, 0], ["Pt", "2a", 0, 0, 0.3589], ["Ga", "2a", 0, 0, 0.5919], ["Ga", "2b", 0, 0.5, 0.2413], ["Al", "2b", 0, 0.5, 0.7434]], "relaxed_in": "r²SCAN", "starting_structure": "a calculated one from the Alexandria database"}, "values": {"filled_shells": {"La 5d": {"electrons_per_atom": 2.1, "centre_eV": -2.36, "lower_mark_eV": -6.7, "upper_mark_eV": -0.3}, "La 4f": {"electrons_per_atom": 0.2, "centre_eV": -1.65, "lower_mark_eV": -4.9, "upper_mark_eV": -0.2}, "Pt 5d": {"electrons_per_atom": 9.0, "centre_eV": -3.74, "lower_mark_eV": -5.1, "upper_mark_eV": -2.1}, "Ga 4s": {"electrons_per_atom": 1.1, "centre_eV": -6.49, "lower_mark_eV": -9.2, "upper_mark_eV": -2.1}, "Ga 4p": {"electrons_per_atom": 2.1, "centre_eV": -3.0, "lower_mark_eV": -7.2, "upper_mark_eV": -0.6}, "Al 3p": {"electrons_per_atom": 2.0, "centre_eV": -3.35, "lower_mark_eV": -7.9, "upper_mark_eV": -0.5}}, "states_at_the_fermi_level_per_eV_per_atom": 0.46, "mean_states_per_eV_per_atom_in_ranges_from_the_fermi_level": {"−1.5 to 0 eV": 0.54, "−0.3 to 0 eV": 0.5, "0 to 0.3 eV": 0.4, "0 to 1.5 eV": 0.31}, "shares_at_the_fermi_level_percent": {"La 5d": 33, "Ga 4p": 27, "Al 3p": 16, "Pt 5d": 9, "La 4f": 4, "Ga 4s": 3, "the rest": 8}, "states_at_the_fermi_level_per_eV_per_atom_of_its_element": {"La 5d": 0.75, "La 4f": 0.1, "Pt 5d": 0.21, "Ga 4s": 0.034, "Ga 4p": 0.3, "Al 3p": 0.37}}, "ground_state": {"method": "r²SCAN", "program": "our DFT code", "energy_above_hull_meV_per_atom": 20, "magnetic_order": "none"}, "notes_on_the_results": {"notes": ["Within 1.5 eV of the Fermi level the density of states, per eV and atom and averaged over about 0.1 eV, is highest (0.63) at −0.95 eV. Within 1.5 eV of the Fermi level it is lowest (0.21) at +0.85 eV."]}, "run_times": {"this_property": ["Our DFT code, r²SCAN single point with density of states (5 atoms, 9×9×9 k-mesh, 17×17×17 k-mesh for the density of states): 25 s on 16 vCPUs (AMD EPYC)."]}}